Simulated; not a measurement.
{"formula": "RaSrPdO2F2", "space_group": "I4mm", "property": "band gap", "method": {"name": "HSE06, without phonons or spin–orbit coupling, but for the values that name the coupling", "program": "dft", "known_error": "We have no test on such crystals, and in our tests on nine compounds of Pd, Pt or Ir without moments, none an oxide, fluoride or chloride, HSE06 missed the measured gap by 0.3 eV on average, either way."}, "notes": ["The change that spin–orbit coupling makes to the gap is from HSE06 made self-consistent with it.", "Coordinates of k are in the reciprocal axes of the conventional cell.", "The remaining notes are on the crystal's structure and ground state.", "Nearly all the compounds of Ra from which the hull is built are copies of like elements' compounds, so a missing competing phase is likelier than usual."], "values": {"band_gap_eV": 0.76, "gap_type": "indirect", "valence_top_at": "zone-boundary point k = (0.5, 0.5, 0)", "conduction_bottom_at": "Γ", "least_direct_gap_eV": 1.91, "least_direct_gap_at": "zone-boundary point k = (0, 0, 1)", "band_gap_with_spin_orbit_eV": 0.71, "least_direct_gap_with_spin_orbit_eV": 1.93}, "structure": {"cell": {"a": 4.11, "c": 13.838}, "sites": [["Ra", "2a", 0, 0, 0], ["Sr", "2a", 0, 0, 0.2706], ["Pd", "2a", 0, 0, 0.6384], ["O", "4b", 0, 0.5, 0.1512], ["F", "4b", 0, 0.5, 0.3751]], "relaxed_in": "r²SCAN", "starting_structure": "a guess, made by putting other elements into another crystal's structure, with its cell estimated from like compounds, by learned potentials and a fit to DFT's volumes"}, "ground_state": {"method": "r²SCAN", "program": "dft", "energy_above_hull_meV_per_atom": 88, "band_gap_eV": 0.0, "band_gap_with_spin_orbit_eV": 0.0, "magnetic_order": "none"}, "notes_on_the_results": {"notes": ["The structure was relaxed as a metal's, since r²SCAN leaves it no gap.", "The remaining notes are on the crystal's structure and ground state.", "Spin–orbit coupling takes the ground state's density of states at the Fermi level from 0.26 to 0.20 per eV per atom."]}, "run_times": {"this_property": ["HSE06 single point with band energies (7 atoms, 147 k-points, bands at 4 k-points): 31 s on 16 vCPUs (Intel Xeon).", "HSE06 single point, 2 runs (7 atoms): 9 s (32 k-points) and 27 s (147 k-points) on 16 vCPUs (Intel Xeon).", "HSE06+SOC single point (7 atoms, 32 k-points): 2.2 min on 16 vCPUs (Intel Xeon).", "Together these used 53 vCPU-minutes."]}}